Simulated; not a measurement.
{"formula": "Sr2GaTiS5", "space_group": "Cmc2_1", "property": "magnetic ground state among collinear orders", "method": {"name": "r²SCAN", "program": "dft", "known_error": "On insulators without a U in our tests, it told rightly whether a magnet has a net moment or is an antiferromagnet in 124 of 135, missed measured ordered moments by 0.4 μB on average, and gave an order to 9 of 22 that really have none. Its competing phases and elements may have used any of our builds. Put on one zero, their energies agreed within 0.13 meV per atom in nine of ten, but about one magnetic run in fifty ended in another state."}, "notes": ["The moments are spins alone, and a site's is that within a sphere whose radius is about 0.4 of its atom's shortest bond."], "caution": "Some of these results are doubtful; see the notes after them.", "values": {"magnetic_order": "antiferromagnetic", "kind_of_order_is_decided_in_this_method": true, "net_moment_μB_per_formula_unit": 0.0, "site_moments_μB": {"Ti": [0.79, -0.79]}, "list_of_orders": [{"order": "spins opposed in none of the Ti–Ti pairs at 3.86 Å, all at 6.49 Å and all at 8.82 Å", "energy_meV_per_magnetic_atom": -1.4}, {"order": "the ground state's order (spins opposed in none of the Ti–Ti pairs at 3.86 Å, all at 6.49 Å and none at 8.82 Å)", "energy_meV_per_magnetic_atom": -1.4}, {"order": "spins opposed in none of the Ti–Ti pairs at 3.86 Å, half at 6.49 Å and none at 8.82 Å", "energy_meV_per_magnetic_atom": -0.7}, {"order": "spins opposed in none of the Ti–Ti pairs at 3.86 Å, half at 6.49 Å and all at 8.82 Å", "energy_meV_per_magnetic_atom": -0.7}, {"order": "parallel spins", "energy_meV_per_magnetic_atom": 0}, {"order": "spins opposed in all of the Ti–Ti pairs at 3.86 Å, half at 6.49 Å and half at 8.82 Å", "energy_meV_per_magnetic_atom": 4.5}]}, "structure": {"cell": {"a": 3.86, "b": 17.208, "c": 12.13}, "sites": [["Sr", "4a", 0, 0.1195, 0], ["Sr", "4a", 0, 0.1333, 0.3757], ["Ga", "4a", 0, 0.4387, 0.2493], ["Ti", "4a", 0, 0.2136, 0.6626], ["S", "4a", 0, 0.0539, 0.6434], ["S", "4a", 0, 0.2921, 0.0325], ["S", "4a", 0, 0.3106, 0.3075], ["S", "4a", 0, 0.3495, 0.6829], ["S", "4a", 0, 0.5013, 0.4089]], "relaxed_in": "r²SCAN", "starting_structure": "a calculated one from the Alexandria database"}, "ground_state": {"method": "r²SCAN", "program": "dft", "energy_above_hull_meV_per_atom": 42}, "notes_on_the_results": {"notes": ["By their coarse meshes of k-points, the list's energies can be several meV off.", "Spins are parallel out to 3.86 Å, and opposed in all of the Ti–Ti pairs at 6.49 Å and in none at 7.72 Å. The spins form alternating (001) layers, 6.1 Å apart.", "This is the lowest state found from eight collinear starts. The list's distances and energies, per Ti, are from rougher runs with fewer k-points, on the structure relaxed from parallel spins. With the full k-points, and relaxed only where that promised a gain, this state lies 1.4 meV per Ti below parallel spins. Relaxing this order promised next to no gain, so its structure is the one to which the parallel start relaxed. The list leaves out further states, from +0.1 up.", "Without a U, the gap in r²SCAN of a compound with moments on an open d shell can be several times too narrow."]}}